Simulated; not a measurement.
{"formula": "YBiS3", "space_group": "P2_1/m", "property": "effective masses", "method": {"name": "r²SCAN+rVV10 without spin–orbit coupling or phonons, as the bare bands' conductivity masses, averaged over each edge's carriers at 300 K", "program": "The DFT code and BoltzTraP2 26.3.1", "known_error": "Without spin–orbit coupling, masses in compounds of Tl, Pb, Bi, Po or At can be far off, and in our tests on two lead chalcogenides were about four times the measured ones or more."}, "notes": ["The layers lie in the ab plane.", "A carrier's mass is the harmonic mean over directions.", "The distance to the next band is the least at one k-point, among the states within 0.1 eV of the edge.", "Spin–orbit coupling on its heavy atoms can change the masses markedly.", "Coordinates of k are in the reciprocal axes of the conventional cell.", "The remaining notes are on the crystal's structure and ground state.", "Without spin–orbit coupling, the gap in r²SCAN+rVV10 of a compound of Pb, Bi or Po can be far wider than the real one, as it is in PbTe and Bi₂Te₃.", "With spin–orbit coupling a gap in r²SCAN+rVV10 is usually too narrow, so it needn't be nearer the real one than the gap without."], "values": {"electron_mass_mₑ": 0.7, "electron_masses_by_direction_mₑ": {"along b": 0.39, "at 9° from the normal to the bc plane": 0.71, "at 9° from c": 2.9}, "electron_mass_within_layers_mₑ": 0.51, "electron_density_of_states_mass_mₑ": 0.88, "effective_density_of_conduction_states_at_300_K_per_cm3": 2.1e+19, "conduction_bottom_at": "zone-boundary point k = (0, 0, 0.5)", "distance_to_the_next_conduction_band_eV": 0.08, "hole_mass_mₑ": 0.75, "hole_masses_by_direction_mₑ": {"normal to the bc plane": 0.43, "along c": 0.94, "along b": 1.7}, "hole_mass_within_layers_mₑ": 0.68, "hole_density_of_states_mass_mₑ": 1.1, "effective_density_of_valence_states_at_300_K_per_cm3": 3e+19, "valence_top_at": "zone-boundary point k = (0.5, 0, 0)", "distance_to_the_next_valence_band_eV": 0.3}, "structure": {"cell": {"a": 7.118, "b": 3.995, "c": 9.071, "beta": 90.48}, "sites": [["Y", "2e", 0.0751, 0.25, 0.1959], ["Bi", "2e", 0.4149, 0.25, 0.8017], ["S", "2e", 0.096, 0.25, 0.6577], ["S", "2e", 0.4174, 0.25, 0.3399], ["S", "2e", 0.7824, 0.25, 0.9899]], "relaxed_in": "r²SCAN+rVV10", "starting_structure": "a calculated one from the Alexandria database"}, "ground_state": {"method": "r²SCAN+rVV10", "program": "dft", "energy_above_hull_meV_per_atom": 53, "magnetic_order": "none"}, "run_times": {"this_property": ["r²SCAN+rVV10 single point with band energies, 6 runs (10 atoms, 40 k-points): from 7 s (bands at 65 k-points) to 12 s (bands at 320 k-points) on 16 vCPUs (AMD EPYC), summing to 55 s.", "r²SCAN+rVV10 single point with band energies (10 atoms, 40 k-points, bands at 1 k-point): 8 s on 4 vCPUs (AMD EPYC).", "BoltzTraP2, band interpolation and Boltzmann transport (10 atoms, 4 bands, 629 irreducible k-points): 27 s on 4 vCPUs (AMD EPYC).", "Together these used 17 vCPU-minutes."]}}